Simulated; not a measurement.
{"formula": "K3AlAs2", "space_group": "P-1", "property": "point defect", "of": {"defect": "interstitial K"}, "method": {"name": "HSE06 supercell at one k-point, with the atoms held where r²SCAN+rVV10 left them after a search in PBEsol, and corrected for its size", "program": "VASP 6.6.1, with our DFT code for the band gap and the permittivities, and pydefect 0.10.1 for the correction"}, "notes": ["Charges from +1 to −1 were calculated, in a supercell of 96 atoms whose images lie 12.6 Å apart. There, at one mean-value k-point, away from Γ, VASP relaxed seven defect structures with PBEsol, and then, with r²SCAN+rVV10, the best at each charge that the defect held. A relaxation stops, often at its first step in the second functional, once it is predicted to gain under 4 meV more in the first or 8 meV in the second, and that gain is counted. One that runs out of steps may have up to 50 meV left. The size correction (after Kumagai and Oba) uses a static permittivity of 9.0 to 13.5 by axis.", "Only its likeliest places were calculated, so a lower one may have been missed. Only the nearest neighbours are listed, so longer bonds may be left out.", "A shallow level's depth isn't the hybrid's own, since the model takes its mass and permittivity from the study in r²SCAN."], "caution": "Some of these results are doubtful; see the notes after them.", "structure": {"cell": {"a": 8.983, "b": 12.05, "c": 15.443, "alpha": 96.96, "beta": 106.77, "gamma": 108}, "sites": [["K", "2i", 0.0122, 0.2611, 0.317], ["K", "2i", 0.0182, 0.101, 0.6941], ["K", "2i", 0.0698, 0.3923, 0.5897], ["K", "2i", 0.1531, 0.5812, 0.9757], ["K", "2i", 0.1701, 0.0747, 0.1562], ["K", "2i", 0.2157, 0.5809, 0.257], ["K", "2i", 0.3061, 0.8743, 0.9796], ["K", "2i", 0.3323, 0.7443, 0.6179], ["K", "2i", 0.3847, 0.3994, 0.8519], ["K", "2i", 0.3994, 0.8793, 0.4155], ["K", "2i", 0.4198, 0.0698, 0.7543], ["K", "2i", 0.4643, 0.4178, 0.3086], ["Al", "2i", 0.0867, 0.2318, 0.9468], ["Al", "2i", 0.1683, 0.1109, 0.5098], ["Al", "2i", 0.4173, 0.3559, 0.5088], ["Al", "2i", 0.4287, 0.2815, 0.0771], ["As", "2i", 0.1337, 0.9061, 0.54], ["As", "2i", 0.172, 0.7942, 0.1586], ["As", "2i", 0.2269, 0.373, 0.0948], ["As", "2i", 0.2775, 0.1284, 0.9315], ["As", "2i", 0.2852, 0.5112, 0.4614], ["As", "2i", 0.3023, 0.6635, 0.8147], ["As", "2i", 0.3071, 0.1582, 0.3916], ["As", "2i", 0.3661, 0.2797, 0.646]], "relaxed_in": "r²SCAN+rVV10", "starting_structure": "a measured one from the Crystallography Open Database"}, "values": {"host_band_gap_eV": 1.16, "stable_charges": [1, 0], "transition_levels": [{"charges": "+1/0", "above_valence_band_eV": 1.12, "below_conduction_band_eV": 0.03, "kind": "shallow donor"}]}, "ground_state": {"method": "r²SCAN+rVV10", "program": "our DFT code", "energy_above_hull_meV_per_atom": 0, "magnetic_order": "none"}, "notes_on_the_results": {"notes": ["VASP then ran HSE06 on three of the defect's structures and on the perfect cell, with the atoms held. Those are the states that were stable in r²SCAN or might become so, and the hybrid hasn't tested any other charge. The valence-band top is the perfect cell's highest level, moved by r²SCAN's step from its k-point to the true top, and the gap of 1.2 eV is HSE06's by our DFT code.", "As the Fermi level rises through the gap, the defect's charge goes from +1 to 0. (+1/0) is shallow: no deeper state of its electron was found, and a hydrogen-like model with a calculated band mass of 0.26 free-electron masses binds it by roughly 0.031 eV. No negative state was found to be stable in the gap (though the crossing (+1/−1) lies only 0.07 eV inside the conduction band).", "Counting from the valence-band top, the study from r²SCAN+rVV10's energies, in the same gap, has (+1/0) at 1.09 eV.", "At a charge of +1, it has 3 K at 3.09 to 3.37 Å, 3 As at 3.19 to 3.40 Å and 1 Al at 3.73 Å, and 3 K atoms have moved 0.7 to 0.8 Å away from it.", "Another form of this crystal is 3 meV per atom lower, so this one may be unstable to a distortion that this supercell can't hold.", "The remaining notes are on the crystal's structure and ground state.", "At its size, the gap in r²SCAN+rVV10 is typically 20 to 40% too narrow, by our tests, and can be under half the real one."], "on_the_method": {"known_error": "This sort of defect wasn't checked systematically, but donors' levels deeper than 0.1 eV were 0.3 eV from measured ones on average, and anion vacancies' 0.5 eV."}}, "run_times": {"this_property": ["Our DFT code, r²SCAN single point, 2 runs (48 atoms): 19 s (8 k-points) and 29 s (30 k-points) on 16 vCPUs.", "Our DFT code, r²SCAN single point with band energies, 3 runs (48 atoms, 18 k-points): from 20 s (bands at 7 k-points) to 2.4 min (bands at 94 k-points) on 16 vCPUs, summing to 3.6 min.", "Our DFT code, HSE06 single point (48 atoms, 4 k-points): 14 min on 32 vCPUs (Intel Xeon).", "Our DFT code, r²SCAN DFPT Γ-point phonons, permittivity and Born charges with their ground state (48 atoms, 18 k-points, further k-points of its own for the field's response): 93 min on 16 vCPUs (Intel Xeon).", "pydefect, finite-size charge corrections, 9 runs: 2 to 3 s each on 4 vCPUs (AMD EPYC), summing to 23 s.", "Its runs, timed or not, include those on the perfect crystal, and the semilocal search for the defect's structures."]}}